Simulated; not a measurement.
{"formula": "HgIn2Te2", "space_group": "P2_1/m", "property": "band gap", "method": {"name": "HSE06, without phonons or spin–orbit coupling, but for the values that name the coupling", "program": "dft", "known_error": "In our tests HSE06 closed several narrow gaps, of up to 0.3 eV, and an optical one of 0.75 eV. A zero can also be false where the real crystal has a lower symmetry."}, "notes": ["The calculation keeps the crystal's symmetry, so it could miss a gap that needs orbitals or charges to order, or atoms to pair."], "values": {"band_gap_eV": 0.0, "band_gap_with_spin_orbit_eV": 0.0}, "structure": {"cell": {"a": 6.176, "b": 4.256, "c": 11.498, "beta": 94.06}, "sites": [["Hg", "2e", 0.1944, 0.25, 0.0384], ["In", "2e", 0.7384, 0.25, 0.3937], ["In", "2e", 0.7877, 0.25, 0.7883], ["Te", "2e", 0.2368, 0.25, 0.4041], ["Te", "2e", 0.2899, 0.25, 0.787]], "relaxed_in": "r²SCAN+rVV10", "starting_structure": "a calculated one from the Alexandria database"}, "ground_state": {"method": "r²SCAN+rVV10", "program": "dft", "energy_above_hull_meV_per_atom": 86, "band_gap_eV": 0.0, "band_gap_with_spin_orbit_eV": 0.0, "magnetic_order": "none"}, "notes_on_the_results": {"notes": ["When HSE06 is made self-consistent with spin–orbit coupling, there is still no gap."]}, "run_times": {"this_property": ["HSE06 single point with band energies (10 atoms, 70 k-points, bands at 7 k-points): 4.4 min on 16 vCPUs (AMD EPYC).", "r²SCAN+SOC single point with band energies (10 atoms, 96 k-points, with a search for the band edges): 18 min on 16 vCPUs (Intel Xeon).", "HSE06+SOC single point with band energies (10 atoms, 70 k-points, bands at 2 k-points): 31 min on 32 vCPUs (AMD EPYC).", "r²SCAN single point (10 atoms, 36 k-points): 10 s on 4 vCPUs (Intel Xeon).", "r²SCAN single point (10 atoms, 288 k-points): 22 s on 16 vCPUs (AMD EPYC).", "r²SCAN single point with band energies (10 atoms, 168 k-points, bands at 226 k-points): 26 s on 16 vCPUs (AMD EPYC).", "Together these used 23 vCPU-hours."]}}